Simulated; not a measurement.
{"formula": "SrScO(AsO4)", "space_group": "C2/c", "property": "electronic permittivity and Born charges", "method": {"name": "HSE06 perturbation theory, with the ions held, on the structure from r²SCAN", "program": "dft", "known_error": "In our tests of HSE06 on 19 crystals without moments, the electronic permittivity was typically 2% from the measured one, and at worst 35% too low."}, "notes": ["The indices and the reflectance, at normal incidence, hold well below the gap and above the vibrations, and the polarisability is by Clausius and Mossotti's relation. A single permittivity is a mean over directions, and the single index and the reflectance follow from the mean electronic permittivity. The principal indices are listed lowest first, and the birefringence is their spread.", "Tensors have x along a and y in the plane of a and b, and a Born tensor is that of the atom at its site's listed position, with a row for each direction of the field. An element's sites are numbered in the structure's order.", "The structure's stability wasn't tested in HSE06.", "The remaining notes are on the crystal's structure and ground state.", "The gap in r²SCAN is typically 20 to 30% too narrow, by our tests."], "structure": {"cell": {"a": 6.966, "b": 9.352, "c": 7.308, "beta": 112.55}, "sites": [["Sr", "4e", 0, 0.3272, 0.25], ["Sc", "4a", 0, 0, 0], ["As", "4e", 0, 0.6804, 0.25], ["O", "4e", 0, 0.0761, 0.25], ["O", "8f", 0.1046, 0.2159, 0.6214], ["O", "8f", 0.1743, 0.4285, 0.9176]], "relaxed_in": "r²SCAN", "starting_structure": "a calculated one from the Alexandria database"}, "values": {"electronic_permittivity": 3.23, "refractive_index": 1.8, "principal_refractive_indices": [1.736, 1.798, 1.853], "birefringence": 0.118, "reflectance_below_the_gap": 0.081, "electronic_polarisability_Å3_per_formula_unit": 11.2, "electronic_permittivity_tensor": [[3.05, 0, -0.11], [0, 3.23, 0], [-0.11, 0, 3.4]], "born_charges_e": [{"site": "Sr", "mean": 2.53, "tensor": [[2.45, 0, 0.03], [0, 2.85, 0], [-0.06, 0, 2.29]]}, {"site": "Sc", "mean": 4.08, "tensor": [[3.56, 0.13, -0.76], [0.19, 3.7, 0.34], [-0.21, 0.66, 4.97]]}, {"site": "As", "mean": 3.5, "tensor": [[3.38, 0, 0.24], [0, 3.7, 0], [-0.16, 0, 3.42]]}, {"site": "O1", "mean": -2.7, "tensor": [[-1.82, 0, 1.06], [0, -2.33, 0], [0.94, 0, -3.94]]}, {"site": "O2", "mean": -1.87, "tensor": [[-1.79, 0.38, 0.23], [0.31, -2.1, -0.51], [0.22, -0.49, -1.72]]}, {"site": "O3", "mean": -1.83, "tensor": [[-2.0, -0.46, -0.51], [-0.45, -1.86, -0.25], [-0.48, -0.33, -1.64]]}]}, "ground_state": {"method": "r²SCAN", "program": "dft", "energy_above_hull_meV_per_atom": 30, "magnetic_order": "none"}, "run_times": {"this_property": ["HSE06 single point (16 atoms, 16 k-points): 19 s on 16 vCPUs (Intel Xeon).", "HSE06 DFPT permittivity and Born charges with their ground state (16 atoms, 16 k-points, further k-points of its own for the field's response): 97 s on 16 vCPUs (Intel Xeon).", "Together these used 31 vCPU-minutes."]}}